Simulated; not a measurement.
{"material": "amorphous SiO₂/largely crystalline HfO₂ with an oxide layer of 75% Ce and 25% Gd", "family": "dipole layers between amorphous silica and largely crystalline hafnia", "design": {"dopant": "Ce", "codopant": "Gd", "share": 25}, "added_cations_1e14_per_cm2": {"Ce": 5.44, "Gd": 1.81}, "method": "Learned potentials made this structure. NEP89 quenched the two films, and PET-MAD relaxed them, and then, with every mass set to 25 u, melted the middle of the stack at 5000 K, held it at 3200 K for 4.5 ps, cooled it to 1400 K in 9 ps and then to 100 K, and relaxed it. r²SCAN in VASP at 420 eV (PAW, Γ point, dipole correction) then relaxed it for up to 12 steps, towards 0.12 eV/Å. Atoms tagged 0 stayed where the potentials put them, and those tagged 2 moved as one body. A threshold shift is the vacuum step of a blank, which is the same stack with a layer of HfO₂, less this stack's. The learned potential is poor for open 4f shells, so it melted Y in place of Gd, and only the DFT relaxation tells the two apart. There Gd is trivalent, with its 4f electrons held in the core, so their levels are left out of the gap. Our DFT code has no PAW file of Eu, Gd or Yb with 4f in the core, so VASP calculated these cells. The undoped ones are our DFT code's.", "check_against_measurements": "This method missed its check: for six elements, differences between mean shifts were 0.32 V off, where 0.25 was allowed and predicting no change gives 0.44. That supports a large change's direction, and not its size. The other quantities are unchecked. No measured shift was compared for Ce. Measured with Gd alone, in other stacks: about −0.35 V from a cap of unknown dose, though +0.11 V without the gate's silicon overlayer (Caraveo-Frescas et al., Applied Physics Letters, 2012).", "limits": "There is no silicon channel, gate metal or fixed charge, and the layer was put at the interface by hand. The potentials have no explicit long-range electrostatics. PET-MAD's energies favour large dipoles more than r²SCAN's do, so it probably exaggerates differences between layers. The slab's free faces can set its gap. The melt's height is fixed by an assumed volume for each oxide, which the added thickness mostly repeats.", "note": "This is one small glass. Its step scatters from glass to glass by 0.6 to 1.2 V, depending on the layer, so only the mean of many is a prediction. A state's shares are of its weight inside VASP's PAW spheres, and another division would give other shares.", "zero_of_the_shifts": "The blank only adds HfO₂ to HfO₂, which should shift nothing, yet its vacuum step lies 0.26 ± 0.05 V from that of the stack with no layer, for an unknown cause. So the zero of these shifts is unsure by about that much, and those from the blank were mostly more negative than the measured ones.", "threshold_shift_of_all_cells_V": {"mean": -0.508, "standard_error": 0.065, "cells": 121, "mean_from_the_stack_with_no_layer": -0.233}, "r2SCAN": {"vacuum_step_hafnia_less_silica_eV": 0.266, "slab_gap_eV": 0.269, "highest_filled_state_shares": {"O": 0.93, "Si": 0.0, "Hf": 0.07, "Ce": 0.0, "Gd": 0.0}, "lowest_empty_state_shares": {"O": 0.02, "Si": 0.0, "Hf": 0.0, "Ce": 0.98, "Gd": 0.0}, "threshold_shift_V": -2.161, "largest_force_left_eV_per_angstrom": 0.373, "dopants": {"Ce": {"effective_coordination_number": 4.13, "oxygen_bond_angstrom": 2.187, "share_of_its_oxygens_on_Si": 0.5, "share_of_its_oxygens_on_Hf": 0.45}, "Gd": {"effective_coordination_number": 5.37, "oxygen_bond_angstrom": 2.311, "share_of_its_oxygens_on_Si": 0.83, "share_of_its_oxygens_on_Hf": 0.25}}, "Si_O_Si_bridges": 38, "oxygens_on_one_Si": 20, "O_O_bonds": 0}, "structure_from_the_learned_potentials": {"cell_angstrom": [10.5, 10.5, 30.0], "elements": "O O O O Si Si O Si Si Si Si O O Si O O O O Si O O O Si O O O Si Si O Si Si Si Si O O O O Si O O O Si O Si O O O O Si O O O O O O Si Si O Si O O O O O Si O O O O Si O O Hf O O O O O O O O O O O O O O Hf O Hf O Hf O O Hf O O O O O Hf Hf O Hf O O O O O Hf O Hf Hf Hf O Hf O Hf O Hf O O O O O O Hf Hf Hf O Hf O O O Hf Hf Hf O O O O Hf Hf O O O Ce Ce Ce O Ce Gd O O O O O O Ce O O O Gd Ce O O O", "tags": "11100110101111110100100100100100010101110111101110000011010011101010010111211112112221122211221212112121222222211222121212121112221211212112111211111111111111111111111", "positions_angstrom": [[9.417, 4.786, 12.764], [2.273, 4.64, 14.716], [3.68, 10.104, 16.685], [1.158, 9.436, 7.496], [10.282, 9.322, 8.302], [9.717, 6.375, 12.929], [5.937, 5.368, 11.744], [3.871, 9.848, 6.81], [10.448, 6.941, 17.143], [7.702, 5.45, 6.762], [4.169, 0.094, 9.643], [5.678, 9.933, 9.833], [5.464, 8.503, 17.593], [1.874, 7.023, 11.982], [0.04, 2.373, 17.915], [8.544, 0.336, 14.388], [6.388, 6.367, 6.562], [9.387, 7.33, 11.648], [8.786, 3.986, 9.155], [4.925, 8.612, 6.64], [10.237, 4.395, 9.645], [4.45, 1.598, 9.132], [5.206, 7.167, 7.323], [8.765, 9.89, 11.996], [5.641, 7.363, 8.888], [8.546, 9.056, 5.722], [5.01, 6.66, 12.284], [4.771, 2.083, 7.618], [7.656, 3.997, 6.027], [1.221, 4.874, 10.17], [1.164, 9.407, 5.884], [3.706, 4.853, 8.218], [9.131, 0.048, 6.125], [4.926, 4.629, 9.389], [3.899, 6.18, 7.283], [7.576, 3.847, 10.32], [9.299, 10.493, 7.755], [9.173, 0.704, 12.921], [2.814, 1.83, 13.923], [8.775, 6.964, 14.107], [9.624, 7.906, 7.842], [9.101, 8.732, 10.922], [4.778, 10.219, 13.586], [7.355, 1.011, 15.29], [3.41, 6.446, 12.091], [0.422, 7.996, 5.476], [3.616, 0.248, 11.127], [7.774, 8.469, 10.022], [6.181, 8.381, 10.011], [3.931, 3.467, 7.387], [6.352, 2.299, 7.486], [4.395, 0.877, 6.575], [0.125, 0.099, 5.419], [2.744, 9.601, 5.625], [1.836, 8.615, 11.931], [5.939, 4.162, 10.579], [9.46, 7.758, 6.206], [1.21, 6.426, 10.625], [7.792, 2.586, 6.833], [8.871, 6.288, 5.986], [5.618, 2.896, 11.55], [6.325, 1.864, 14.254], [7.602, 4.767, 15.072], [8.246, 1.367, 5.843], [0.784, 2.179, 16.5], [8.867, 2.793, 8.044], [8.2, 1.873, 12.356], [2.251, 5.004, 8.917], [7.91, 5.144, 8.367], [8.055, 6.287, 15.408], [3.472, 9.816, 8.398], [10.274, 9.284, 9.917], [4.753, 1.206, 20.55], [5.675, 10.223, 19.603], [1.46, 9.502, 24.579], [0.404, 6.636, 20.445], [8.336, 0.624, 18.714], [5.561, 2.935, 20.171], [8.291, 5.846, 21.006], [6.703, 6.004, 24.581], [2.962, 9.405, 20.846], [4.071, 4.813, 18.34], [1.775, 7.752, 22.762], [9.518, 9.507, 24.529], [9.514, 6.011, 24.536], [1.668, 3.912, 11.368], [1.242, 5.968, 17.337], [5.555, 0.754, 24.15], [4.305, 4.261, 22.569], [8.147, 6.008, 23.059], [0.275, 2.497, 20.805], [9.043, 7.562, 20.284], [4.305, 0.754, 22.564], [7.03, 4.256, 22.766], [7.241, 4.256, 20.085], [7.029, 0.756, 22.765], [2.902, 5.966, 21.021], [4.261, 6.014, 24.527], [9.742, 7.75, 18.383], [4.534, 3.647, 15.904], [5.559, 4.256, 24.153], [9.411, 0.905, 20.417], [7.029, 7.756, 22.768], [3.887, 4.381, 20.282], [1.778, 0.754, 22.762], [9.557, 0.756, 22.575], [9.517, 2.506, 24.53], [6.704, 9.506, 24.581], [1.775, 4.258, 22.756], [2.893, 9.504, 23.045], [4.262, 9.507, 24.518], [2.23, 7.68, 20.188], [1.624, 2.002, 19.351], [0.312, 0.754, 24.156], [9.556, 4.258, 22.576], [5.554, 7.755, 24.154], [6.941, 4.766, 18.149], [0.313, 4.255, 24.157], [2.037, 8.711, 18.311], [0.31, 7.753, 24.16], [2.6, 8.934, 14.659], [1.459, 6.001, 24.58], [0.606, 0.314, 19.613], [1.46, 2.508, 24.573], [0.24, 8.084, 16.049], [3.103, 2.481, 20.953], [0.105, 4.519, 20.576], [2.895, 6.006, 23.048], [8.145, 9.506, 23.058], [4.262, 2.506, 24.518], [2.921, 4.983, 16.658], [6.703, 2.505, 24.577], [2.291, 2.753, 16.898], [5.626, 5.526, 20.252], [8.147, 2.505, 23.056], [5.576, 6.403, 18.336], [2.894, 2.507, 23.043], [8.598, 9.475, 20.854], [8.103, 2.506, 20.952], [9.557, 7.753, 22.575], [1.784, 4.111, 19.542], [3.988, 9.46, 18.643], [1.686, 9.358, 16.405], [4.304, 7.754, 22.566], [4.02, 7.479, 19.278], [5.53, 7.938, 11.412], [4.201, 1.792, 15.737], [7.421, 9.464, 18.145], [2.323, 10.369, 13.037], [0.853, 6.456, 13.157], [4.996, 8.342, 15.401], [7.44, 3.778, 13.148], [3.463, 1.001, 18.988], [0.254, 1.03, 12.91], [6.485, 10.33, 15.992], [9.274, 5.96, 16.501], [4.164, 6.579, 16.466], [5.392, 6.95, 13.79], [1.181, 3.546, 13.486], [6.99, 7.255, 16.107], [9.23, 4.306, 19.228], [10.485, 3.073, 15.406], [8.751, 3.79, 17.093], [5.828, 0.781, 12.263], [7.824, 2.061, 16.362], [7.243, 7.553, 19.176], [0.954, 0.634, 16.042]]}, "structure_after_r2SCAN": {"cell_angstrom": [10.5, 10.5, 30.0], "elements": "O O O O Si Si O Si Si Si Si O O Si O O O O Si O O O Si O O O Si Si O Si Si Si Si O O O O Si O O O Si O Si O O O O Si O O O O O O Si Si O Si O O O O O Si O O O O Si O O Hf O O O O O O O O O O O O O O Hf O Hf O Hf O O Hf O O O O O Hf Hf O Hf O O O O O Hf O Hf Hf Hf O Hf O Hf O Hf O O O O O O Hf Hf Hf O Hf O O O Hf Hf Hf O O O O Hf Hf O O O Ce Ce Ce O Ce Gd O O O O O O Ce O O O Gd Ce O O O", "tags": "11100110101111110100100100100100010101110111101110000011010011101010010111211112112221122211221212112121222222211222121212121112221211212112111211111111111111111111111", "positions_angstrom": [[9.422, 4.8, 12.796], [2.394, 4.669, 14.764], [3.698, 10.149, 16.768], [1.158, 9.436, 7.496], [10.282, 9.322, 8.302], [9.775, 6.379, 12.937], [5.951, 5.331, 11.785], [3.871, 9.848, 6.81], [10.478, 7.02, 17.239], [7.702, 5.45, 6.762], [4.174, 0.093, 9.645], [5.677, 9.915, 9.837], [5.454, 8.509, 17.689], [1.921, 7.006, 11.991], [0.057, 2.471, 17.935], [8.472, 0.296, 14.381], [6.388, 6.367, 6.562], [9.439, 7.327, 11.653], [8.786, 3.986, 9.155], [4.925, 8.612, 6.64], [10.235, 4.421, 9.631], [4.45, 1.598, 9.132], [5.206, 7.167, 7.323], [8.792, 9.892, 11.992], [5.641, 7.363, 8.888], [8.546, 9.056, 5.722], [5.04, 6.645, 12.316], [4.771, 2.083, 7.618], [7.656, 3.997, 6.027], [1.223, 4.873, 10.17], [1.164, 9.407, 5.884], [3.706, 4.853, 8.218], [9.131, 0.048, 6.125], [4.931, 4.636, 9.395], [3.899, 6.18, 7.283], [7.57, 3.834, 10.314], [9.299, 10.493, 7.755], [9.174, 0.689, 12.946], [2.88, 1.818, 13.953], [8.91, 7.024, 14.135], [9.624, 7.906, 7.842], [9.123, 8.723, 10.926], [4.86, 10.15, 13.535], [7.32, 1.026, 15.292], [3.445, 6.414, 12.093], [0.422, 7.996, 5.476], [3.625, 0.25, 11.134], [7.785, 8.461, 10.038], [6.191, 8.367, 10.019], [3.931, 3.467, 7.387], [6.352, 2.299, 7.486], [4.395, 0.877, 6.575], [0.125, 0.099, 5.419], [2.744, 9.601, 5.625], [1.861, 8.601, 11.962], [5.94, 4.152, 10.585], [9.46, 7.758, 6.206], [1.244, 6.424, 10.635], [7.792, 2.586, 6.833], [8.871, 6.288, 5.986], [5.584, 2.869, 11.533], [6.277, 1.864, 14.236], [7.613, 4.912, 15.13], [8.246, 1.367, 5.843], [0.818, 2.273, 16.536], [8.867, 2.793, 8.044], [8.213, 1.882, 12.394], [2.251, 5.004, 8.917], [7.91, 5.144, 8.367], [8.14, 6.416, 15.439], [3.472, 9.816, 8.398], [10.287, 9.285, 9.916], [4.672, 1.228, 20.628], [5.62, 10.272, 19.657], [1.37, 9.515, 24.632], [0.349, 6.626, 20.54], [8.239, 0.745, 18.771], [5.48, 2.955, 20.259], [8.195, 5.881, 21.076], [6.613, 6.017, 24.634], [2.88, 9.42, 20.896], [4.027, 4.874, 18.433], [1.685, 7.765, 22.815], [9.428, 9.52, 24.582], [9.424, 6.024, 24.589], [1.649, 3.898, 11.37], [1.287, 6.047, 17.368], [5.465, 0.767, 24.203], [4.215, 4.274, 22.622], [8.057, 6.02, 23.112], [0.211, 2.49, 20.883], [9.001, 7.558, 20.389], [4.215, 0.767, 22.617], [6.94, 4.269, 22.819], [7.188, 4.259, 20.208], [6.939, 0.768, 22.818], [2.829, 5.976, 21.078], [4.171, 6.027, 24.58], [9.749, 7.768, 18.498], [4.618, 3.669, 16.041], [5.469, 4.269, 24.206], [9.33, 0.93, 20.492], [6.939, 7.769, 22.821], [3.818, 4.386, 20.368], [1.688, 0.767, 22.814], [9.467, 0.769, 22.628], [9.427, 2.518, 24.583], [6.614, 9.519, 24.634], [1.685, 4.271, 22.809], [2.803, 9.516, 23.098], [4.172, 9.52, 24.572], [2.177, 7.686, 20.266], [1.549, 1.996, 19.453], [0.222, 0.767, 24.209], [9.466, 4.271, 22.629], [5.464, 7.768, 24.207], [6.892, 4.811, 18.272], [0.223, 4.268, 24.21], [2.026, 8.742, 18.353], [0.22, 7.766, 24.213], [2.626, 9.026, 14.715], [1.369, 6.014, 24.633], [0.485, 0.344, 19.606], [1.37, 2.521, 24.626], [0.248, 8.187, 16.158], [3.03, 2.485, 21.019], [0.088, 4.517, 20.691], [2.805, 6.018, 23.101], [8.055, 9.519, 23.111], [4.172, 2.519, 24.571], [2.97, 5.039, 16.732], [6.613, 2.518, 24.63], [2.325, 2.859, 16.892], [5.562, 5.538, 20.37], [8.057, 2.518, 23.109], [5.541, 6.437, 18.527], [2.804, 2.52, 23.096], [8.529, 9.494, 20.858], [8.021, 2.51, 21.027], [9.467, 7.766, 22.628], [1.735, 4.098, 19.608], [3.959, 9.472, 18.723], [1.716, 9.436, 16.476], [4.214, 7.767, 22.619], [3.975, 7.51, 19.373], [5.549, 7.899, 11.411], [4.174, 1.828, 15.828], [7.399, 9.504, 18.258], [2.332, 10.363, 13.065], [0.915, 6.4, 13.16], [5.089, 8.355, 15.48], [7.441, 3.829, 13.25], [3.38, 0.994, 19.072], [0.259, 0.994, 12.976], [6.423, 10.423, 16.068], [9.304, 6.043, 16.577], [4.196, 6.616, 16.494], [5.42, 6.943, 13.82], [1.253, 3.619, 13.531], [7.12, 7.488, 16.051], [9.18, 4.295, 19.373], [10.552, 3.129, 15.387], [8.718, 3.876, 17.208], [5.834, 0.813, 12.275], [7.877, 2.164, 16.228], [7.226, 7.56, 19.245], [1.017, 0.717, 16.115]]}, "run_times": ["melt and quench of 2 cells with the learned potential PET-MAD, 64 runs (167 atoms): 2,707 to 6,148 s each on 4 vCPUs (AMD EPYC, Intel Xeon).", "r²SCAN relaxation in VASP, 127 runs (167 atoms): 1,610 to 22,745 s each on 16 vCPUs (AMD EPYC, Intel Xeon).", "HSE06 single point in VASP, 4 runs (167 atoms): 1,684 to 2,945 s each on 16 vCPUs (AMD EPYC, Intel Xeon).", "r²SCAN relaxation in VASP, with no result as it passed its time limit: 24,004 s on 16 vCPUs (Intel Xeon)."]}